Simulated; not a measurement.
{"formula": "Pd4BiSb", "space_group": "C2/m", "property": "relaxed structure and formation energy", "method": {"name": "r²SCAN", "program": "dft", "known_error": "On compounds other than oxides and halides in our tests, it missed measured formation enthalpies by 0.06 eV per atom and volumes by 1.6% on average. Its competing phases and elements may have used any of our builds. Put on one zero, their energies agreed within 0.13 meV per atom in nine of ten, but about one magnetic run in fifty ended in another state."}, "notes": ["A learned potential took the relaxation's first steps, and DFT finished it. No distortion of lower symmetry was looked for, except any that an order of spins or orbitals brings, so the crystal may be unstable against one.", "The values with spin–orbit coupling rest on a further run, with no atom moved. All the others leave it out. In our tests on four compounds of Pb, formation energies lay 0.12 eV per atom below measured enthalpies on average without the coupling, and 0.03 below with it.", "The hull is built from a list of measured and predicted phases of these elements, in the same method. Most of those were relaxed by a learned potential and then loosely by DFT, which in a few left the potential's cell as it was.", "In our tests the cohesive energies of 22 transition metals missed by 0.4 eV per atom on average, and a compound carries its elements' errors in proportion.", "Without spin–orbit coupling, which lowers free atoms of Tl, Pb, Bi and Po, the cohesive energy is too high.", "The states at the Fermi level are averaged over about 0.1 eV.", "A label such as Pd1 counts that element's sites, in the structure's order.", "The formation energy is relative to fcc Pd (ferromagnetic in r²SCAN, unlike the real metal; the moments lower that metal by about 10 meV per Pd atom), rhombohedral Bi and rhombohedral Sb.", "Our list of phases has no other structure of this formula, so none was compared."], "values": {"formation_energy_eV_per_atom": -0.305, "energy_above_hull_meV_per_atom": 81, "cohesive_energy_eV_per_atom": 3.84, "band_gap_eV": 0.0, "states_at_fermi_level_per_eV_per_atom": 0.39, "unenhanced_sommerfeld_coefficient_mJ_per_K2_per_mol_of_atoms": 0.91, "density_g_per_cm3": 11.67, "volume_Å3_per_atom": 17.94, "magnetic_order": "none", "formation_energy_with_spin_orbit_eV_per_atom": -0.267, "band_gap_with_spin_orbit_eV": 0.0, "states_at_fermi_level_with_spin_orbit_per_eV_per_atom": 0.39, "dimensions_of_bonding": 3, "is_polar": false, "nearest_neighbours_Å": {"Pd–Bi": 2.77, "Pd–Sb": 2.78}, "neighbours": {"Pd1": "3 Bi (1 at 2.77 and 2 at 2.98 Å), 6 Pd at 2.84 to 3.27 Å and 2 Sb at 2.86 Å", "Pd2": "3 Sb (2 at 2.78 and 1 at 2.87 Å), 6 Pd (5 at 2.80 to 2.88 and 1 at 3.27 Å) and 2 Bi at 2.96 Å", "Bi": "10 Pd (2 at 2.77, 4 at 2.96 and 4 at 2.98 Å)", "Sb": "10 Pd (4 at 2.78, 4 at 2.86 and 2 at 2.87 Å)"}, "shortest_distances_of_other_pairs_Å": {"Bi–Sb": 3.51, "Bi–Bi": 3.62, "Sb–Sb": 3.62}, "lowest_mixture_of_other_formulas": [{"formula": "Pd20Sb7", "space_group": "R-3", "share_of_atoms": 0.643, "formation_energy_eV_per_atom": -0.439, "structure_is_from": "the Materials Project"}, {"formula": "PdBi", "space_group": "P6_3/mmc", "share_of_atoms": 0.302, "formation_energy_eV_per_atom": -0.298, "structure_is_from": "the Materials Project"}, {"formula": "Pd5Bi2", "space_group": "C2/m", "share_of_atoms": 0.056, "formation_energy_eV_per_atom": -0.256, "structure_is_from": "the Materials Project"}], "energy_above_that_mixture_meV_per_atom": 81}, "structure": {"cell": {"a": 9.127, "b": 3.622, "c": 7.021, "beta": 111.92}, "sites": [["Pd", "4i", 0.3267, 0, 0.1795], ["Pd", "4i", 0.3383, 0, 0.651], ["Bi", "2a", 0, 0, 0], ["Sb", "2c", 0, 0, 0.5]], "relaxed_in": "r²SCAN", "before_relaxation": {"source": "a calculated one from the Alexandria database", "space_group": "C2/m", "cell": {"a": 9.324, "b": 3.641, "c": 6.992, "beta": 111.62}, "sites": [["Pd", "4i", 0.3254, 0, 0.1819], ["Pd", "4i", 0.341, 0, 0.6498], ["Bi", "2a", 0, 0, 0], ["Sb", "2c", 0, 0, 0.5]]}}, "notes_on_the_results": {"notes": ["No lower state came from starting with parallel spins."]}, "run_times": {"relaxation_and_ground_state": ["The learned potential PET-MAD, first guess at the structure, which DFT may not use (6 atoms): 17 s on 4 vCPUs (Intel Xeon).", "r²SCAN single point, 5 runs (6 atoms): from 16 s (288 k-points, light settings) to 38 s (945 k-points) on 4 vCPUs (Intel Xeon), summing to 1.9 min.", "r²SCAN relaxation, 2 runs (6 atoms): 11 s (400 k-points, 7 steps) and 20 s (945 k-points, 6 steps) on 16 vCPUs (Intel Xeon).", "r²SCAN single point with band energies (6 atoms, 480 k-points, bands at 539 k-points): 12 s on 16 vCPUs (Intel Xeon).", "r²SCAN single point with density of states (6 atoms, 192 k-points, 1,536-point k-mesh for the density of states): 9 s on 16 vCPUs (Intel Xeon).", "r²SCAN+SOC single point with density of states (6 atoms, 192 k-points, 1,536-point k-mesh for the density of states): 18 s on 16 vCPUs (AMD EPYC).", "Together these used 27 vCPU-minutes."]}}